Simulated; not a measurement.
{"material": "amorphous Si₈₂Zr₁₈ oxide", "family": "silicate glasses and oxynitrides", "design": {"base": "Si", "second": "Zr", "second_percent": 18, "third": null, "third_percent": 0, "fourth": null, "fourth_percent": 0, "nitrogen": 0}, "nominal_atomic_percent": {"O": 66.67, "Si": 27.33, "Zr": 6.0}, "method": "One cell of this glass, which learned potentials quenched from the melt and DFT then relaxed. One cell's values scatter about the glass's. Springs kept the hot anions from pairing. So fast a quench leaves more disorder than a real glass has, and the composition may really crystallise or unmix. VASP then calculated the cells in r²SCAN+rVV10 at one k-point, without spin. A cell counts as relaxed if no force is over 0.15 eV/Å. A learned potential proposes how the ions follow a strain or a field, and directions in which it slides are pinned. That can leave one cell's modulus a fifth too high. The moduli are Voigt's averages, an upper bound. Neighbours are counted within 1.32 times the cation's usual distance to its three nearest anions, and their means are over the cations. The mean bond length averages each kind of bond's median. The formation energy is from the elements' crystals and molecules, whose runs had their own cutoff and k-meshes, with no correction. The electrons' responses are plain r²SCAN's. The spectrum is of independent electrons on a finer mesh, with the empty bands raised by HSE06's shift. Tauc's line is fitted where α is 30,000 to 200,000 per cm, and no gap is given where it ends well below the cells' lowest transitions. The index is at 633 nm, from ε∞ in a finite field, with that spectrum's dispersion.", "check_against_measurements": {"summary": "Against measurements on dense films and bulk glasses of oxides and oxynitrides, this method's mean error, and its root-mean-square error in a change, were: density 1% low and 5% (45 cases); Young's modulus 18% low and 21% (29 cases); index 1% high and 3% (34 cases); dielectric constant κ 3% low and 37% (76 cases); Tauc gap 13% low and 23% (31 cases, and 1 with no value). Over amorphous materials of all sorts, they were 1% high and 2% for 50 bond lengths, and 1% high and 13% for 53 coordination numbers. No formation energy or thermal conductivity was compared.", "properties": {"density": {"bar": "met", "least_change_taken_as_resolved": "12%"}, "Young's modulus": {"bar": "missed, with an error in a change of 21% (23% among films), against a bar of 11% and 64% for predicting no change", "least_change_taken_as_resolved": "26%"}, "refractive index": {"bar": "missed, with an error in a change of 4.1% among films, against a bar of 3.5% and 19% for predicting no change", "least_change_taken_as_resolved": "7%"}, "dielectric constant κ": {"bar": "missed, with an error in a change of 37% (45% among films), against a bar of 15% and 90% for predicting no change", "least_change_taken_as_resolved": "57%"}, "Tauc gap": {"bar": "missed, with an error in a change of 23%, against a bar of 9% and 39% for predicting no change", "least_change_taken_as_resolved": "26%"}, "mean bond length": {"bar": "missed, with an error in a change of 2.7% among films, against a bar of 2% and 22% for predicting no change", "least_change_taken_as_resolved": "4%"}, "mean coordination number": {"bar": "missed, with an error in a change of 13% (15% among films), against a bar of 10% and 69% for predicting no change", "least_change_taken_as_resolved": "17%"}}}, "atoms_in_the_cell": {"O": 66, "Si": 27, "Zr": 6}, "density_g_per_cm3": 2.735, "youngs_modulus_gpa": 63.828, "mean_coordination": 4.152, "mean_bond_length_angstrom": 1.702, "formation_energy_ev_per_atom": -3.038, "static_dielectric_constant": 5.382, "refractive_index": 1.583, "tauc_gap_ev": 6.198, "bulk_modulus_gpa": 43.064, "shear_modulus_gpa": 25.471, "electronic_dielectric_constant": 2.468, "hse06_gap_between_levels_at_gamma_ev": 5.156, "failures": [], "structure_from_the_learned_potential": {"cubic_cell_side_angstrom": 11.292, "positions_angstrom": {"O": [[4.899, 4.596, 11.135], [4.977, 4.417, 2.528], [9.611, 0.582, 10.272], [0.089, 8.758, 10.706], [5.64, 6.713, 4.111], [2.657, 10.949, 4.965], [8.062, 0.969, 1.107], [4.991, 1.756, 3.724], [4.805, 11.03, 1.983], [11.123, 2.581, 8.318], [6.37, 9.22, 4.262], [1.297, 10.12, 2.885], [5.049, 2.22, 9.228], [5.227, 9.642, 11.052], [6.232, 4.488, 5.381], [8.745, 7.272, 7.979], [3.764, 8.612, 4.221], [2.618, 2.14, 7.912], [8.72, 9.407, 5.572], [0.565, 11.048, 9.043], [1.706, 3.772, 9.664], [0.472, 1.044, 4.088], [7.72, 6.518, 5.767], [1.736, 6.642, 10.439], [4.624, 9.527, 6.411], [11.12, 7.623, 1.824], [7.158, 9.917, 1.542], [2.686, 1.103, 2.751], [7.521, 2.437, 10.28], [9.761, 5.465, 2.778], [7.47, 8.557, 10.363], [0.027, 8.92, 5.191], [0.107, 7.599, 8.478], [1.296, 4.159, 7.007], [9.258, 4.697, 7.177], [10.1, 6.988, 5.935], [5.288, 6.752, 6.667], [9.512, 7.066, 10.312], [6.302, 4.46, 8.957], [7.02, 6.059, 10.871], [6.811, 10.971, 6.142], [4.865, 6.685, 9.423], [9.628, 0.559, 7.646], [7.405, 2.433, 7.699], [3.208, 0.207, 9.515], [9.844, 2.656, 2.73], [8.456, 7.271, 1.334], [9.771, 10.381, 1.766], [9.258, 7.913, 3.605], [9.64, 9.565, 8.874], [2.67, 6.299, 7.363], [3.409, 4.33, 5.431], [4.695, 0.599, 7.368], [0.401, 3.754, 3.667], [9.959, 2.409, 5.375], [2.754, 4.309, 1.211], [4.453, 2.258, 1.156], [8.031, 11.164, 3.665], [5.873, 9.643, 8.467], [1.412, 6.101, 5.232], [5.144, 8.382, 2.072], [11.122, 4.291, 0.949], [2.405, 8.777, 6.54], [7.124, 11.203, 10.094], [2.31, 9.017, 9.347], [1.637, 10.632, 0.181]], "Si": [[3.864, 1.342, 8.557], [10.836, 2.369, 4.046], [10.213, 11.119, 8.927], [10.596, 4.11, 2.457], [3.29, 9.558, 5.434], [8.122, 1.013, 10.776], [6.465, 9.755, 10.008], [6.214, 6.093, 5.505], [4.308, 3.889, 1.157], [5.247, 8.213, 3.674], [1.33, 3.103, 8.242], [9.718, 7.029, 2.328], [4.256, 1.196, 2.379], [9.788, 7.975, 8.992], [5.746, 5.476, 10.083], [1.892, 10.621, 9.902], [8.302, 10.959, 2.055], [9.814, 8.379, 5.013], [1.748, 0.142, 3.659], [2.274, 5.129, 6.198], [7.499, 10.211, 4.872], [6.564, 2.847, 8.992], [8.909, 6.176, 6.796], [5.563, 9.769, 1.344], [5.606, 10.608, 7.134], [1.127, 7.966, 9.827], [8.088, 7.227, 11.072]], "Zr": [[1.412, 4.838, 11.229], [9.41, 2.55, 7.238], [0.842, 7.538, 6.398], [0.218, 9.576, 1.315], [4.099, 7.621, 7.875], [4.857, 3.641, 4.302]]}}, "structure_relaxed_by_dft": {"cubic_cell_side_angstrom": 11.276, "positions_angstrom": {"O": [[4.882, 4.598, 11.137], [4.964, 4.378, 2.556], [9.611, 0.605, 10.256], [0.077, 8.732, 10.679], [5.635, 6.69, 4.096], [2.654, 10.943, 4.964], [8.057, 0.974, 1.107], [5.009, 1.7, 3.702], [4.764, 10.986, 1.955], [11.096, 2.588, 8.332], [6.353, 9.205, 4.246], [1.287, 10.103, 2.897], [5.04, 2.217, 9.241], [5.228, 9.617, 11.007], [6.244, 4.468, 5.392], [8.748, 7.287, 7.955], [3.757, 8.593, 4.218], [2.608, 2.147, 7.919], [8.692, 9.392, 5.574], [0.573, 11.039, 9.025], [1.701, 3.79, 9.665], [0.466, 1.05, 4.098], [7.71, 6.518, 5.753], [1.755, 6.633, 10.424], [4.614, 9.53, 6.407], [11.129, 7.572, 1.803], [7.138, 9.902, 1.523], [2.672, 1.107, 2.743], [7.519, 2.461, 10.277], [9.725, 5.463, 2.799], [7.485, 8.551, 10.331], [0.036, 8.93, 5.21], [0.119, 7.582, 8.463], [1.286, 4.16, 7.0], [9.244, 4.7, 7.182], [10.092, 6.976, 5.908], [5.281, 6.746, 6.651], [9.503, 7.027, 10.284], [6.273, 4.465, 8.945], [7.006, 6.055, 10.859], [6.789, 10.99, 6.1], [4.848, 6.694, 9.42], [9.61, 0.56, 7.626], [7.375, 2.42, 7.696], [3.209, 0.204, 9.508], [9.81, 2.647, 2.736], [8.455, 7.278, 1.326], [9.758, 10.345, 1.742], [9.277, 7.94, 3.586], [9.636, 9.563, 8.873], [2.674, 6.283, 7.352], [3.427, 4.303, 5.441], [4.684, 0.613, 7.36], [0.384, 3.757, 3.671], [9.931, 2.416, 5.378], [2.735, 4.284, 1.233], [4.442, 2.242, 1.137], [8.031, 11.143, 3.649], [5.898, 9.649, 8.435], [1.434, 6.086, 5.201], [5.131, 8.351, 2.054], [11.073, 4.29, 0.952], [2.407, 8.752, 6.532], [7.126, 11.204, 10.077], [2.311, 9.005, 9.326], [1.638, 10.598, 0.187]], "Si": [[3.857, 1.347, 8.558], [10.81, 2.369, 4.05], [10.206, 11.114, 8.913], [10.555, 4.107, 2.466], [3.282, 9.547, 5.426], [8.121, 1.031, 10.762], [6.478, 9.75, 9.978], [6.206, 6.076, 5.493], [4.296, 3.873, 1.17], [5.236, 8.189, 3.659], [1.32, 3.113, 8.244], [9.71, 7.019, 2.324], [4.243, 1.176, 2.359], [9.786, 7.972, 8.988], [5.722, 5.479, 10.078], [1.895, 10.601, 9.887], [8.289, 10.934, 2.039], [9.807, 8.387, 5.01], [1.739, 0.149, 3.662], [2.284, 5.114, 6.188], [7.482, 10.196, 4.854], [6.546, 2.854, 8.995], [8.9, 6.179, 6.782], [5.543, 9.737, 1.321], [5.605, 10.614, 7.112], [1.132, 7.948, 9.808], [8.082, 7.214, 11.051]], "Zr": [[1.397, 4.842, 11.242], [9.386, 2.555, 7.242], [0.843, 7.512, 6.377], [0.232, 9.54, 1.318], [4.095, 7.627, 7.859], [4.884, 3.578, 4.322]]}}, "run_times": ["melt and quench on the learned potential PET-MAD-S 1.6, 4 runs (99 atoms): 9,309 to 10,165 s each on 4 vCPUs (AMD EPYC).", "r²SCAN+rVV10 relaxation in VASP, 6 runs (99 to 102 atoms): 240 to 443 s each on 16 vCPUs (AMD EPYC, Intel Xeon).", "r²SCAN response to a field in VASP, 4 runs (99 atoms): 1,255 to 1,680 s each on 16 vCPUs (AMD EPYC, Intel Xeon).", "r²SCAN response to a field in VASP (again, by damped steps, as the Born charges had missed their sum rule), 3 runs (99 atoms): 1,041 to 1,301 s each on 16 vCPUs (Intel Xeon).", "r²SCAN+rVV10 force constants in VASP, 4 runs (99 atoms): 259 to 692 s each on 16 vCPUs (AMD EPYC, Intel Xeon).", "r²SCAN+rVV10 elastic constants in VASP, 6 runs (99 to 102 atoms): 603 to 1,055 s each on 16 vCPUs (AMD EPYC, Intel Xeon).", "HSE06 levels in VASP, 4 runs (99 atoms): 132 to 212 s each on 16 vCPUs (AMD EPYC, Intel Xeon).", "r²SCAN optical spectrum in VASP, 4 runs (99 atoms): 430 to 635 s each on 16 vCPUs (Intel Xeon).", "melt and quench on the learned potential PET-MAD-S 1.6 (with VASP's single points, to correct its pressure), 2 runs (99 to 102 atoms): 5,628 to 7,734 s each on 4 vCPUs (AMD EPYC)."]}